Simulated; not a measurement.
{"formula": "Ga2TeS2", "space_group": "I4_1md", "property": "electronic permittivity and Born charges", "method": {"name": "HSE06 perturbation theory, with the ions held, on the structure from r²SCAN+rVV10", "program": "dft", "known_error": "In our tests of HSE06 on 19 crystals without moments, the electronic permittivity was typically 2% from the measured one, and at worst 35% too low."}, "notes": ["Those differ slightly, which adds to the error of any difference between the runs, and can by itself fail a check.", "The indices and the reflectance, at normal incidence, hold well below the gap and above the vibrations, and the polarisability is by Clausius and Mossotti's relation. A single permittivity is a mean over directions, and the single index and the reflectance follow from the mean electronic permittivity. The principal indices are listed lowest first, and the birefringence is their spread.", "Tensors have x along a and y in the plane of a and b, and a Born tensor is that of the atom at its site's listed position, with a row for each direction of the field.", "The structure's stability wasn't tested in HSE06.", "The values leave out spin–orbit coupling.", "The remaining notes are on the crystal's structure and ground state.", "The gap in r²SCAN+rVV10 is typically 20 to 30% too narrow, by our tests.", "With spin–orbit coupling a gap in r²SCAN+rVV10 is usually too narrow, so it needn't be nearer the real one than the gap without."], "values": {"electronic_permittivity": 5.77, "refractive_index": 2.4, "principal_refractive_indices": [2.355, 2.426, 2.426], "birefringence": 0.07, "reflectance_below_the_gap": 0.17, "electronic_polarisability_Å3_per_formula_unit": 18.6, "electronic_permittivity_tensor": [[5.89, 0, 0], [0, 5.89, 0], [0, 0, 5.55]], "born_charges_e": [{"site": "Ga", "mean": 2.42, "tensor": [[1.67, 0, 0], [0, 3.42, 0.17], [0, 0.67, 2.17]]}, {"site": "Te", "mean": -1.1, "tensor": [[-1.85, 0, 0], [0, -0.69, 0], [0, 0, -0.75]]}, {"site": "S", "mean": -1.87, "tensor": [[-2.23, 0, 0], [0, -1.59, -0.43], [0, -0.55, -1.79]]}]}, "structure": {"cell": {"a": 7.079, "c": 10.117}, "sites": [["Ga", "8b", 0, 0.2222, 0], ["Te", "4a", 0, 0, 0.5883], ["S", "8b", 0, 0.2579, 0.2248]], "relaxed_in": "r²SCAN+rVV10", "starting_structure": "a calculated one from the Materials Project"}, "ground_state": {"method": "r²SCAN+rVV10", "program": "dft", "energy_above_hull_meV_per_atom": 0, "magnetic_order": "none"}, "run_times": {"this_property": ["HSE06 single point (10 atoms, 16 k-points): 13 s on 16 vCPUs (AMD EPYC).", "HSE06 DFPT permittivity and Born charges with their ground state (10 atoms, 16 k-points): 4.0 min on 16 vCPUs (AMD EPYC).", "HSE06 DFPT permittivity and Born charges with their ground state (10 atoms, 75 k-points): 5.9 min on 32 vCPUs (AMD EPYC).", "r²SCAN DFPT permittivity and Born charges with their ground state (10 atoms, 16 k-points): 57 s on 4 vCPUs (AMD EPYC).", "r²SCAN DFPT permittivity and Born charges with their ground state (10 atoms, 75 k-points, further k-points of its own for the field's response): 14 s on 16 vCPUs (AMD EPYC).", "Together these used 4.4 vCPU-hours."]}}